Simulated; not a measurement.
{"material": "amorphous SiO₂/largely crystalline HfO₂ with an oxide layer of 75% Ga and 25% Ba", "family": "dipole layers between amorphous silica and largely crystalline hafnia", "design": {"dopant": "Ga", "codopant": "Ba", "share": 25}, "added_cations_1e14_per_cm2": {"Ba": 1.81, "Ga": 5.44}, "method": "Learned potentials made this structure. NEP89 quenched the two films, and PET-MAD relaxed them, and then, with every mass set to 25 u, melted the middle of the stack at 5000 K, held it at 3200 K for 4.5 ps, cooled it to 1400 K in 9 ps and then to 100 K, and relaxed it. r²SCAN at 500 eV (PAW, Γ point, dipole correction) then relaxed it for up to 12 steps, towards 0.12 eV/Å. Atoms tagged 0 stayed where the potentials put them, and those tagged 2 moved as one body. The undoped stacks' and crystalline oxides' values were calculated beforehand in the DFT code, with the same PAW files. A threshold shift is the vacuum step of a blank, which is the same stack with a layer of HfO₂, less this stack's.", "check_against_measurements": "This method missed its check: for six elements, differences between mean shifts were 0.32 V off, where 0.25 was allowed and predicting no change gives 0.44. That supports a large change's direction, and not its size. The other quantities are unchecked. No measured shift was compared for Ba. No measured shift was compared for Ga.", "limits": "There is no silicon channel, gate metal or fixed charge, and the layer was put at the interface by hand. The potentials have no explicit long-range electrostatics. PET-MAD's energies favour large dipoles more than r²SCAN's do, so it probably exaggerates differences between layers. The slab's free faces can set its gap. The melt's height is fixed by an assumed volume for each oxide, which the added thickness mostly repeats.", "note": "This is one small glass. Its step scatters from glass to glass by 0.6 to 1.2 V, depending on the layer, so only the mean of many is a prediction. A state's shares are as the DFT code divides it among the atoms, and another division would give other shares.", "zero_of_the_shifts": "The blank only adds HfO₂ to HfO₂, which should shift nothing, yet its vacuum step lies 0.26 ± 0.05 V from that of the stack with no layer, for an unknown cause. So the zero of these shifts is unsure by about that much, and those from the blank were mostly more negative than the measured ones.", "threshold_shift_of_all_cells_V": {"mean": -0.39, "standard_error": 0.079, "cells": 128, "mean_from_the_stack_with_no_layer": -0.126}, "r2SCAN": {"vacuum_step_hafnia_less_silica_eV": 0.177, "slab_gap_eV": 3.73, "highest_filled_state_shares": {"Si": 0.0, "O": 0.95, "Hf": 0.05, "Ga": 0.0, "Ba": 0.0}, "lowest_empty_state_shares": {"Si": 0.08, "O": 0.61, "Hf": 0.03, "Ga": 0.25, "Ba": 0.02}, "threshold_shift_V": -2.09, "largest_force_left_eV_per_angstrom": 0.098, "dopants": {"Ba": {"effective_coordination_number": 5.04, "oxygen_bond_angstrom": 2.678, "share_of_its_oxygens_on_Si": 0.73, "share_of_its_oxygens_on_Hf": 0.27}, "Ga": {"effective_coordination_number": 3.94, "oxygen_bond_angstrom": 1.858, "share_of_its_oxygens_on_Si": 0.5, "share_of_its_oxygens_on_Hf": 0.38}}, "Si_O_Si_bridges": 42, "oxygens_on_one_Si": 12, "O_O_bonds": 0}, "structure_from_the_learned_potentials": {"cell_angstrom": [10.5, 10.5, 29.0], "elements": "Si Si O O O O Si Si O Si Si Si O O Si O O O O O Si Si Si O Si Si O O Si Si O Si O O O O O Si Si O O O O O O O O O O O Si O Si O O O Si O O O Si O O O O O O O O Si Si O O O O O O O O Hf Hf O Hf Hf O O Hf O O Hf Hf O O O Hf O O O O O O O Hf O O Hf Hf Hf Hf O O Hf Hf O O O Hf Hf O O O O O O Hf O O Hf Hf O O O O Hf O O Hf O O O Hf O Hf O Ga Ga O O O Ba O Ga Ba O Ga Ga O O O Ga O O O", "tags": "0101000101110111110101010110000011101111000110111011010110100001100110101222221122222221122112121212111111122221122122211121221212122111112211111111111111111111111", "positions_angstrom": [[0.085, 1.847, 6.406], [0.948, 7.952, 9.254], [5.733, 1.923, 9.068], [1.07, 6.488, 12.75], [9.48, 2.924, 5.774], [9.494, 8.159, 6.345], [8.336, 3.964, 6.401], [9.237, 9.191, 12.072], [6.788, 7.422, 6.116], [3.562, 3.57, 11.661], [6.924, 1.922, 10.172], [4.911, 0.77, 12.07], [6.843, 3.628, 5.827], [3.07, 8.078, 12.307], [4.375, 8.54, 11.407], [4.306, 4.614, 12.646], [5.714, 8.268, 12.262], [9.278, 0.188, 11.666], [8.656, 5.58, 6.297], [10.3, 1.623, 14.093], [0.212, 9.227, 6.697], [1.447, 7.937, 12.185], [4.4, 2.756, 8.673], [8.93, 3.9, 12.709], [8.275, 7.118, 6.777], [8.87, 6.954, 9.798], [1.172, 8.577, 10.714], [4.267, 8.167, 5.334], [3.259, 9.254, 6.084], [3.869, 7.798, 8.452], [1.657, 8.867, 5.973], [5.261, 3.991, 6.088], [1.884, 0.488, 15.195], [8.378, 5.682, 10.655], [8.197, 8.699, 13.233], [4.216, 2.88, 5.462], [4.141, 10.141, 11.185], [5.512, 10.361, 15.036], [6.706, 8.081, 13.543], [3.757, 3.476, 10.012], [1.594, 2.156, 5.856], [10.28, 0.24, 6.209], [2.362, 7.375, 8.88], [4.588, 7.917, 9.915], [5.224, 0.765, 18.214], [8.092, 7.309, 8.398], [8.307, 1.532, 9.404], [3.91, 2.033, 12.091], [7.166, 3.409, 10.782], [3.715, 9.208, 7.655], [8.553, 4.154, 11.19], [8.905, 8.209, 10.804], [5.203, 6.975, 6.013], [4.92, 5.863, 16.033], [8.313, 3.641, 7.982], [9.99, 10.184, 16.065], [0.314, 0.945, 15.493], [0.012, 2.103, 8.007], [10.409, 6.722, 9.294], [4.516, 6.73, 7.453], [3.172, 1.799, 6.133], [5.078, 5.465, 5.388], [3.427, 1.845, 7.744], [0.259, 8.872, 12.893], [9.78, 3.5, 10.233], [3.462, 0.288, 5.577], [4.916, 3.97, 7.7], [4.925, 0.266, 13.583], [6.372, 1.021, 11.419], [9.313, 2.744, 8.875], [3.057, 0.769, 16.271], [0.502, 9.185, 8.315], [0.666, 4.931, 17.546], [4.343, 4.283, 21.853], [1.866, 2.528, 23.611], [4.675, 6.033, 23.665], [9.925, 2.526, 23.665], [1.866, 6.03, 23.612], [4.204, 10.09, 16.029], [9.364, 6.129, 18.234], [3.232, 9.53, 22.138], [7.115, 9.531, 23.609], [5.82, 7.779, 23.239], [0.568, 4.275, 23.24], [4.342, 0.781, 21.854], [1.815, 7.78, 21.652], [0.568, 7.776, 23.239], [2.897, 7.81, 17.947], [6.442, 1.009, 15.565], [0.571, 0.776, 23.241], [8.483, 9.529, 22.138], [0.431, 9.442, 19.83], [0.562, 2.31, 16.475], [9.595, 0.777, 21.853], [4.341, 2.596, 18.346], [7.065, 7.776, 21.652], [2.651, 4.536, 14.864], [1.866, 9.528, 23.611], [0.386, 6.041, 19.753], [7.117, 6.031, 23.612], [3.212, 4.351, 18.017], [2.959, 9.563, 19.99], [6.977, 4.174, 19.532], [6.064, 3.502, 17.62], [5.682, 2.605, 19.925], [1.526, 7.751, 19.494], [1.64, 4.432, 19.442], [3.231, 6.032, 22.138], [5.818, 0.779, 23.24], [4.674, 9.529, 23.665], [7.113, 2.528, 23.61], [4.252, 9.475, 18.411], [9.462, 9.546, 18.344], [9.926, 6.027, 23.663], [1.815, 4.279, 21.655], [5.68, 9.475, 19.88], [8.482, 2.526, 22.139], [8.482, 6.027, 22.138], [4.672, 2.532, 23.666], [8.205, 9.572, 20.008], [2.958, 2.441, 19.906], [8.157, 7.891, 18.094], [9.593, 4.275, 21.854], [8.236, 2.407, 19.979], [3.232, 2.531, 22.138], [7.065, 0.778, 21.654], [2.643, 0.435, 17.832], [5.817, 4.28, 23.241], [9.384, 2.379, 18.069], [7.062, 4.28, 21.655], [8.156, 6.087, 19.985], [1.815, 0.781, 21.653], [9.593, 7.778, 21.851], [6.792, 7.753, 19.522], [5.718, 5.816, 19.289], [2.988, 6.108, 19.932], [6.789, 0.777, 19.589], [0.476, 2.782, 19.429], [4.344, 7.781, 21.851], [9.925, 9.526, 23.664], [1.518, 0.806, 19.584], [8.596, 4.24, 18.328], [4.198, 6.222, 18.003], [1.952, 3.73, 11.969], [4.487, 4.637, 14.549], [6.712, 2.706, 16.06], [8.547, 2.859, 15.978], [8.066, 0.77, 18.006], [8.401, 5.988, 16.341], [0.922, 1.213, 11.719], [6.865, 6.559, 13.949], [6.789, 5.728, 15.586], [10.018, 7.658, 15.18], [5.431, 7.903, 17.941], [9.353, 3.219, 14.354], [1.297, 4.017, 16.114], [0.031, 0.731, 18.314], [0.179, 4.516, 14.635], [0.123, 7.826, 17.846], [1.51, 4.83, 13.36], [6.216, 4.003, 14.824], [6.208, 8.92, 14.845], [3.705, 2.23, 16.32]]}, "structure_after_r2SCAN": {"cell_angstrom": [10.5, 10.5, 29.0], "elements": "Si Si O O O O Si Si O Si Si Si O O Si O O O O O Si Si Si O Si Si O O Si Si O Si O O O O O Si Si O O O O O O O O O O O Si O Si O O O Si O O O Si O O O O O O O O Si Si O O O O O O O O Hf Hf O Hf Hf O O Hf O O Hf Hf O O O Hf O O O O O O O Hf O O Hf Hf Hf Hf O O Hf Hf O O O Hf Hf O O O O O O Hf O O Hf Hf O O O O Hf O O Hf O O O Hf O Hf O Ga Ga O O O Ba O Ga Ba O Ga Ga O O O Ga O O O", "tags": "0101000101110111110101010110000011101111000110111011010110100001100110101222221122222221122112121212111111122221122122211121221212122111112211111111111111111111111", "positions_angstrom": [[0.085, 1.847, 6.406], [0.957, 7.961, 9.253], [5.733, 1.923, 9.068], [1.133, 6.55, 12.631], [9.48, 2.924, 5.774], [9.494, 8.159, 6.345], [8.336, 3.964, 6.401], [9.314, 9.283, 11.994], [6.788, 7.422, 6.116], [3.605, 3.599, 11.614], [6.944, 1.934, 10.149], [4.956, 0.789, 12.0], [6.843, 3.628, 5.827], [3.134, 8.166, 12.283], [4.433, 8.587, 11.36], [4.368, 4.652, 12.55], [5.796, 8.307, 12.162], [9.399, 0.26, 11.533], [8.656, 5.58, 6.297], [10.421, 1.703, 13.914], [0.212, 9.227, 6.697], [1.515, 8.018, 12.14], [4.4, 2.756, 8.673], [8.906, 3.999, 12.674], [8.275, 7.118, 6.777], [8.887, 6.984, 9.79], [1.237, 8.65, 10.67], [4.267, 8.167, 5.334], [3.259, 9.254, 6.084], [3.869, 7.798, 8.452], [1.657, 8.867, 5.973], [5.261, 3.991, 6.088], [2.036, 0.586, 14.971], [8.362, 5.718, 10.621], [8.254, 8.835, 13.147], [4.216, 2.88, 5.462], [4.201, 10.18, 11.076], [5.615, 10.348, 14.907], [6.807, 8.108, 13.426], [3.743, 3.49, 9.97], [1.594, 2.156, 5.856], [10.28, 0.24, 6.209], [2.362, 7.375, 8.88], [4.608, 7.911, 9.891], [5.351, 0.842, 17.997], [8.092, 7.309, 8.398], [8.309, 1.53, 9.367], [3.978, 2.065, 12.035], [7.174, 3.428, 10.736], [3.715, 9.208, 7.655], [8.546, 4.196, 11.154], [8.958, 8.257, 10.764], [5.203, 6.975, 6.013], [5.054, 5.896, 15.835], [8.313, 3.641, 7.982], [10.15, 10.25, 15.863], [0.462, 1.017, 15.301], [0.012, 2.103, 8.007], [10.426, 6.73, 9.301], [4.516, 6.73, 7.453], [3.172, 1.799, 6.133], [5.078, 5.465, 5.388], [3.427, 1.845, 7.744], [0.322, 8.95, 12.83], [9.775, 3.524, 10.213], [3.462, 0.288, 5.577], [4.916, 3.97, 7.7], [4.946, 0.225, 13.483], [6.437, 1.026, 11.399], [9.313, 2.744, 8.875], [3.206, 0.873, 16.05], [0.502, 9.185, 8.315], [0.771, 5.013, 17.371], [4.464, 4.361, 21.626], [1.987, 2.606, 23.384], [4.796, 6.111, 23.438], [10.046, 2.604, 23.439], [1.987, 6.108, 23.385], [4.304, 10.125, 15.897], [9.485, 6.19, 18.056], [3.353, 9.608, 21.911], [7.236, 9.61, 23.383], [5.941, 7.857, 23.013], [0.689, 4.353, 23.014], [4.463, 0.859, 21.627], [1.936, 7.859, 21.425], [0.688, 7.855, 23.012], [3.025, 7.89, 17.739], [6.6, 0.985, 15.347], [0.692, 0.854, 23.014], [8.604, 9.607, 21.911], [0.548, 9.514, 19.604], [0.705, 2.376, 16.282], [9.716, 0.856, 21.626], [4.457, 2.656, 18.147], [7.186, 7.854, 21.426], [2.741, 4.633, 14.73], [1.987, 9.606, 23.384], [0.507, 6.12, 19.567], [7.238, 6.11, 23.385], [3.312, 4.404, 17.769], [3.068, 9.656, 19.755], [7.092, 4.248, 19.319], [6.198, 3.55, 17.411], [5.783, 2.69, 19.711], [1.641, 7.831, 19.275], [1.757, 4.504, 19.241], [3.352, 6.11, 21.911], [5.938, 0.857, 23.013], [4.795, 9.607, 23.438], [7.234, 2.606, 23.383], [4.372, 9.55, 18.198], [9.594, 9.613, 18.122], [10.046, 6.105, 23.436], [1.936, 4.358, 21.428], [5.794, 9.547, 19.657], [8.603, 2.604, 21.912], [8.603, 6.105, 21.911], [4.793, 2.611, 23.439], [8.318, 9.635, 19.774], [3.078, 2.532, 19.698], [8.281, 7.963, 17.844], [9.714, 4.353, 21.627], [8.345, 2.468, 19.754], [3.353, 2.61, 21.911], [7.186, 0.857, 21.427], [2.782, 0.621, 17.62], [5.938, 4.359, 23.014], [9.483, 2.442, 17.881], [7.183, 4.359, 21.428], [8.268, 6.179, 19.766], [1.936, 0.86, 21.426], [9.714, 7.856, 21.624], [6.924, 7.839, 19.289], [5.841, 5.879, 19.057], [3.119, 6.176, 19.69], [6.905, 0.843, 19.371], [0.602, 2.856, 19.22], [4.464, 7.859, 21.624], [10.046, 9.605, 23.438], [1.631, 0.897, 19.372], [8.739, 4.31, 18.16], [4.314, 6.292, 17.807], [2.0, 3.744, 11.913], [4.574, 4.633, 14.453], [6.808, 2.684, 15.878], [8.648, 2.877, 15.834], [8.173, 0.833, 17.786], [8.499, 5.984, 16.163], [1.081, 1.214, 11.616], [7.064, 6.587, 13.771], [6.914, 5.701, 15.383], [10.034, 7.67, 15.028], [5.542, 7.972, 17.731], [9.46, 3.275, 14.241], [1.425, 4.088, 15.971], [0.144, 0.807, 18.111], [0.262, 4.586, 14.514], [0.253, 7.886, 17.633], [1.584, 4.903, 13.256], [6.313, 3.99, 14.638], [6.264, 8.885, 14.742], [3.922, 2.305, 16.033]]}, "run_times": ["melt and quench of 2 cells with the learned potential PET-MAD, 64 runs (163 atoms): 2,168 to 7,586 s each on 4 vCPUs (AMD EPYC, Intel Xeon).", "r²SCAN relaxation, 128 runs (163 atoms): 116 to 710 s each on 16 vCPUs (AMD EPYC, Intel Xeon).", "HSE06 single point, 4 runs (163 atoms): 454 to 679 s each on 16 vCPUs (AMD EPYC)."]}